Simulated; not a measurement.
{"formula": "Rb2MnTeO6", "space_group": "P-31c", "property": "magnetocrystalline anisotropy and orbital moments", "method": {"name": "r²SCAN with spin–orbit coupling, in the projected form, by second variation", "program": "dft", "known_error": "On insulators with first-row d³ or high-spin d⁵ ions in our tests, it missed the measured anisotropy by up to 0.35 meV per magnetic atom. On eight of those in the DFT code, second variation missed by up to 0.13 meV, which was half of that crystal's measured value, and gave the wrong sign for one with a tiny anisotropy. r²SCAN has no unique form for spins that can tilt. On 60 random magnets with small cells, in the DFT code but with older PAW data and coarser k-meshes, the spin–orbit part in its multicollinear form, which we trust less, differed from the projected form's by a median of 21%, and had the other sign for 6. In the projected form, second variation came within 10% of self-consistent runs for 56 of the 58 of those that had both."}, "notes": ["These values belong to the calculated collinear order, which may well not be the real one, and another order would have others.", "Spin–orbit coupling is added to the collinear state by second variation. In r²SCAN the spin moments within atomic spheres are Mn ±2.55 μB. This calculation leaves out the U, so its moments and gap differ from the ground state's. Without spin–orbit coupling, and on a rough k-mesh, the gap is about 2.6 eV.", "The anisotropy is for 0 K, and includes the dipolar energy. We haven't tested the orbital moments against measurements.", "The remaining notes are on the crystal's structure and ground state.", "In our tests on oxides, the gap in r²SCAN with a U missed measured ones by 0.5 eV on average, and was about as often too wide as too narrow.", "r²SCAN+U can choose the wrong magnetic order, or give one to a crystal that really has none."], "values": {"anisotropy_constant_MJ_per_m3": 0.013, "anisotropy_energy_meV_per_magnetic_atom": 0.012, "easy_axis": "[1 0 −4]", "hard_axis": "[120]", "direction_is_clear_of_the_known_error": false, "orbital_moments_μB": {"spins along [1 0 −4]": {"Mn": -0.015}, "spins along [1 0 0.04]": {"Mn": -0.016}}}, "structure": {"cell": {"a": 5.243, "c": 12.907}, "sites": [["Rb", "4f", "1/3", "2/3", 0.5397], ["Mn", "2c", "1/3", "2/3", 0.25], ["Te", "2a", 0, 0, 0.25], ["O", "12i", 0.0665, 0.3354, 0.1654]], "relaxed_in": "r²SCAN+U (U = 1.7 eV on Mn)", "starting_structure": "a guess, made by putting other elements into another crystal's structure, and relaxing or resizing it with learned potentials"}, "ground_state": {"method": "r²SCAN+U", "program": "dft", "energy_above_hull_meV_per_atom": 0, "magnetic_order": "antiferromagnetic"}, "notes_on_the_results": {"notes": ["In the calculated order, spins are opposed in 2/3 of the Mn–Mn pairs at 5.24 Å and in 2/3 at 7.13 Å. The real crystal's pattern can be another.", "The easiest direction comes out as [1 0 −4]. Spins along [1 0 0.04] cost 0.0122 meV per magnetic atom more, and along [120], the hardest, 0.0281. The barrier between the first two is K = 0.0127 MJ/m³. K is less than semilocal functionals usually miss by in an insulator, so which direction is easier isn't settled. The order has less symmetry than the crystal, and this is for the domain whose spins are reversed by the shortest step along [110] and kept by that along a.", "In meV per magnetic atom, the energy along [1 0 0.04] less that along [1 0 −4] is made of +0.0160 from spin–orbit coupling in second variation and −0.0038 from the dipolar fields between the atoms (without a sample's shape). Half the change in each element's spin–orbit energy is Rb −0.0023, Mn −0.0098, Te +0.0195, O +0.0090. That splits what two elements cause together equally between them, and would add up to the first part if second order were exact.", "Orbital moments are means over a site's atoms, projected on orthogonalised (Löwdin) atomic orbitals, in second variation, and positive where parallel to the atom's spin.", "The dipolar part is summed over the spin density of the run without spin–orbit coupling. It leaves out each atom's field on itself, taking an atom to be all the points that lie nearest to it. With touching spheres as the atoms, it would be −0.0022 meV per magnetic atom, in place of −0.0038.", "In its projected form, r²SCAN sees the spin density only along the direction that is being tested, so a tilt of the spins away from that direction has no exchange field.", "The finest k-mesh has 160 points, with a smearing of 0.05 eV. The directions are compared by their free energies at that smearing. The PAW data and the cutoff, of 594 eV, are the defaults of the DFT code."]}, "run_times": {"this_property": ["r²SCAN single point (40 atoms, 20 k-points, spin-polarised): 15 s on 8 vCPUs (Intel Xeon).", "NumPy and SciPy, dipolar sum over the spin density: 20 s on 8 vCPUs (Intel Xeon).", "r²SCAN single point with force-theorem magnetic anisotropy, continued from the converged state, 2 runs (40 atoms, 20 k-points, spin-polarised): 67 s and 3.6 min (160-point k-mesh for the non-self-consistent bands) on 8 vCPUs (Intel Xeon).", "Together these used 43 vCPU-minutes."]}}